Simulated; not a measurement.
{"title": "Co-reactant's ligand exchange, on α-cristobalite SiO₂(101) with 4.9 single silanols per nm²: first GaEt₃ binds at O–H and loses Et as C₂H₆; and in this step H₂O replaces the grafted group's Et with OH, releasing C₂H₆", "sort": "co-reactant's ligand exchange", "process": "Steps of this sort occur in a co-reactant's half-cycle of atomic layer deposition. These molecules and this surface are one of many combinations that were calculated for comparison, and need not be a working process.", "equation": "O–GaEt₂* + H₂O → O–GaEt(OH)* + C₂H₆", "notation": "A star marks what is bound to the surface. The atoms before a grafted atom count the surface's hydrogens that its ligands have taken, and it may be bonded to more. Et is ethyl.", "surface": "α-cristobalite SiO₂(101) with 4.9 single silanols per nm², carrying the product of O–H* + GaEt₃ → O–GaEt₂* + C₂H₆. Its Ga atom is bonded to one O and one OH of the face's own", "molecules": ["GaEt₃, triethylgallium (TEGa)", "H₂O, water", "C₂H₆, ethane"], "series": [{"series": "on several surfaces: first GaEt₃ binds at X–H and loses Et as C₂H₆; and in this step H₂O replaces the grafted group's Et with OH, releasing C₂H₆", "what_changes": "the surface", "here": "α-cristobalite SiO₂(101) with 4.9 single silanols per nm²"}, {"series": "on α-cristobalite SiO₂(101) with 4.9 single silanols per nm²: first MEt₃ binds at O–H and loses Et as C₂H₆; and in this step H₂O replaces the grafted group's Et with OH, releasing C₂H₆", "what_changes": "the central atom M", "here": "Ga"}, {"series": "on α-cristobalite SiO₂(101) with 4.9 single silanols per nm²: first GaL₃ binds at O–H and loses L as HL; and in this step H₂O replaces the grafted group's L with OH, releasing HL", "what_changes": "the ligand L", "here": "Et"}, {"series": "on α-cristobalite SiO₂(101) with 4.9 single silanols per nm²: first GaEt₃ binds at O–H and loses Et as C₂H₆; and in this step HY replaces the grafted group's Et with Y, releasing C₂H₆", "what_changes": "the molecule HY", "here": "H₂O"}, {"series": "on α-cristobalite SiO₂(101) with 4.9 single silanols per nm²: first GaEt₃ binds at O–H and loses Et as C₂H₆; and in this step H₂O replaces the grafted group's Et with OH, releasing C₂H₆, with or without a helper, whose own adsorption counts in energies from the gas", "what_changes": "the helping molecule", "here": "none"}, {"series": "on α-cristobalite SiO₂(101) with 4.9 single silanols per nm²: H₂O replaces one Et of grafted GaEt₃ after another", "what_changes": "the number of ligands already replaced", "here": 0}], "method": {"slab": "The slab was cut from the bulk crystal, with two sheets of tetrahedra. Its lowest layers are held at the bulk's places, and their cut bonds are capped with H. Its top was annealed with the learned potential PET-MAD-S 1.6, and r²SCAN+rVV10 then chose among several forms. The cell has r²SCAN+rVV10's own lattice constants. For this record DFT relaxed all but the 40 held atoms of the slab's 126 (GaSi₃₂C₄H₂₅O₆₄), in a periodic cell of 12.86 by 12.86 Å at 99° (1.63 nm²) that is 25 Å high.", "dft": "Plane-wave PAW DFT in our DFT code, with a cutoff of 540 eV (around which the plane waves fade out), the Γ point alone, Gaussian smearing of 0.01 eV and a dipole correction. Each gas is one molecule in a box, at the same cutoff. Structures were converged on r²SCAN+rVV10's own forces, to 0.03 eV/Å unless a doubt says otherwise, by our optimiser, in which a learned potential only chooses the next point. Each energy is then a single point with a search for lower electronic states, magnetic ones included. The values in HSE06-D3(BJ), rev-vdW-DF2, RPBE and ωB97M-V are such single points on r²SCAN+rVV10's structures, and not those methods' own minima or saddles. RPBE has no dispersion term, so can put a state that dispersion binds, as it does a large adsorbed molecule, far too high.", "search": "Paths were searched with the potential PET-MAD (PET-MAD-S 1.6, learned from r²SCAN without spin), with D3(BJ) added. From 6 choices of reacting atoms it relaxed 208 poses with the bonds half made, tried to climb from 32 of them to saddles, and drove the bonds from 20 other starts, and found 42 paths, repeats included. The choices were of these sorts: at the grafted Ga, with the molecule's hydrogen going straight to the Et; at the grafted Ga, with the molecule's proton passed on by an OH bonded to one Si; at the grafted Ga, with the molecule's proton passed on by an OH bonded to one Ga and one Si. A second learned potential made 175 further searches for saddles and relaxed 200 poses of the adsorbed gas. The path that is given began as the second potential's proposal. 8 of the lowest paths were then tried in DFT. The record gives one that runs downhill from the gas if there is one, and otherwise the lowest, preferring those without side reactions. Each saddle has a negative curvature in DFT, and was followed down on both sides. A lower path, or another reaction altogether, may exist. Any barrier between the gas and the path's start wasn't searched for in DFT.", "clusters": "A value “on a cluster” is the slab's in ωB97M-V, plus the named method's less ωB97M-V's on C3H15GaO3Si, which is cut from each structure around the reacting atoms, with H on its 5 cut bonds. A gas is its own cluster. Those runs are our DFT code's, all-electron and scalar-relativistic, with the functionals in x2c-TZVPPall with added diffuse functions, and with no counterpoise correction. CCSD(T) is on restricted Hartree–Fock orbitals, with a frozen core and frozen natural orbitals, in x2c-TZVPPall, and MP2 adds the step to x2c-QZVPPall with diffuse functions, without extrapolating. Whatever the cluster leaves out, such as most of a molecule's binding by dispersion, stays the hybrid's. As a test of the cut, the change from r²SCAN+rVV10 to ωB97M-V in the barrier differs by 0.02 eV between cluster and slab, or 2% of that value.", "zero_point_terms": "They are harmonic, from the vibrations of 18 atoms at and around the reacting bonds, with all the others held. Each is for r²SCAN+rVV10's own states, and needn't suit a method whose value is between others.", "warnings": "The optimiser's points go through the program's interface for dynamics, which can warn of a trajectory's energy whenever the search jumps to an unrelated structure. A real change of electronic state at a given structure shows against its single point, and is then listed as a doubt."}, "known_errors": ["This sort of step missed our check against measurements. Against 4 measured apparent activation energies, of silanes with silica's OH and of water with Al–CH₃, with zero-point terms added, r²SCAN+rVV10 was off by 0.27 eV on average (31% of their mean size), and too low in 2. On the same structures the error was 0.26 eV (30%) in HSE06-D3(BJ), 0.28 eV (33%) in rev-vdW-DF2, 0.48 eV (56%) in RPBE. Of 5 differences over 0.3 eV between those cases, r²SCAN+rVV10 had the right sign in 3, and was off by 0.45 eV (55%) on average. One reference was measured in supercritical CO₂, and one is our slope through two measured rates. No barrier of a metal precursor, or on a nitride, was checked. As a rough test of energies, one molecule's ligand exchanges in r²SCAN+rVV10 released this share of a whole cycle's measured heat, which includes the film's condensation: 72% for Al₂O₃.", "In 97 random steps of this kind, searched with one potential, a second search with twice the tries found a path more than 0.1 eV lower, or one with no barrier, in 16, where barriers averaged 0.9 eV. Three slower ones hadn't ended, and neither search can find a mechanism that wasn't among its routes.", "On our structures, mostly of non-metals, VASP's single points repeated 133 of r²SCAN+rVV10's barriers to 0.008 eV on average (1% of their mean size), and 159 reaction energies to 0.012 eV (1%). A finer k-mesh moved such values by under 0.01 eV on average (under 1%), and by 0.17 eV at most.", "Energies are electronic ones, extrapolated to no smearing, with no zero-point, thermal or entropy terms and no spin–orbit coupling. They hold for this slab and coverage, and the slab's size wasn't varied for this case."], "reacting_bonds": {"site_and_mechanism": "at the grafted Ga, with the molecule's proton passed on by an OH bonded to one Ga and one Si", "bonds_to_form": ["Ga112–O127", "H128–O104", "H108–C121"], "bonds_to_break": ["O127–H128", "O104–H108", "Ga112–C121"]}, "outcome": "One saddle was found on the path.", "values": [{"quantity": "barrier", "definition": "The energy of the saddle less that of the adsorbed complex. The path itself starts 0.11 eV above the latter, and no barrier between those two was calculated.", "eV": {"r²SCAN+rVV10": 1.14, "CCSD(T) on a cluster": 1.41, "HSE06-D3(BJ)": 1.24, "rev-vdW-DF2": 1.1, "RPBE": 1.21, "ωB97M-V": 1.4}, "agreement": "The slab's 4 methods with dispersion span 0.30 eV, or 26% of r²SCAN+rVV10's value.", "zero_point_term_to_add_eV": {"r²SCAN+rVV10": -0.13}}, {"quantity": "saddle's energy from the gas", "definition": "The energy of the saddle less that of the reactants apart. It's negative where the saddle lies below the gas's level.", "eV": {"r²SCAN+rVV10": 0.22, "CCSD(T) on a cluster": 0.56, "HSE06-D3(BJ)": 0.34, "rev-vdW-DF2": 0.31, "RPBE": 0.63, "ωB97M-V": 0.56}, "agreement": "The slab's 4 methods with dispersion agree on the sign, and span 0.34 eV, or 155% of r²SCAN+rVV10's value. RPBE, without dispersion, has the same sign as r²SCAN+rVV10.", "zero_point_term_to_add_eV": {"r²SCAN+rVV10": -0.03}}, {"quantity": "reverse barrier", "definition": "The energy of the saddle less that of the path's end.", "eV": {"r²SCAN+rVV10": 1.12, "CCSD(T) on a cluster": 1.36, "HSE06-D3(BJ)": 1.22, "rev-vdW-DF2": 1.13, "RPBE": 1.46, "ωB97M-V": 1.33}, "agreement": "The slab's 4 methods with dispersion span 0.21 eV, or 19% of r²SCAN+rVV10's value.", "zero_point_term_to_add_eV": {"r²SCAN+rVV10": -0.11}}, {"quantity": "adsorption energy", "definition": "The energy of the adsorbed complex less that of the reactants apart. It's negative where the gas binds. The value includes a change of the surface's own, in which O104–Ga112 parted. Only places near the reacting sites were searched.", "eV": {"r²SCAN+rVV10": -0.91, "CCSD(T) on a cluster": -0.85, "HSE06-D3(BJ)": -0.9, "rev-vdW-DF2": -0.79, "RPBE": -0.58, "ωB97M-V": -0.84}, "agreement": "The slab's 4 methods with dispersion agree on the sign, and span 0.12 eV, or 13% of r²SCAN+rVV10's value. RPBE, without dispersion, has the same sign as r²SCAN+rVV10.", "zero_point_term_to_add_eV": {"r²SCAN+rVV10": 0.1}}, {"quantity": "reaction energy", "definition": "The energy of the products apart less that of the reactants apart. It's negative where the step releases energy. The surface after was relaxed from this path's end, and may not be in its lowest form.", "eV": {"r²SCAN+rVV10": -0.69, "CCSD(T) on a cluster": -0.61, "HSE06-D3(BJ)": -0.67, "rev-vdW-DF2": -0.66, "RPBE": -0.85, "ωB97M-V": -0.57}, "agreement": "The slab's 4 methods with dispersion agree on the sign, and span 0.12 eV, or 17% of r²SCAN+rVV10's value. RPBE, without dispersion, has the same sign as r²SCAN+rVV10.", "zero_point_term_to_add_eV": {"r²SCAN+rVV10": 0.05}}, {"quantity": "reaction energy to the lowest product found", "definition": "The same equation's energy, to the lowest product of a separate search over sites and conformers, which a learned potential proposed and DFT relaxed. No path to that product was calculated. This case's series take this value. Its route or site, before it relaxed: at the grafted Ga, with the molecule's proton passed on by an OH bonded to one Si. In it O105 is bonded to H128 and Si82; Ga112 is bonded to O98, O127, C114 and O104; O127 is bonded to H129 and Ga112; H128 is bonded to O105.", "eV": {"r²SCAN+rVV10": -1.19, "HSE06-D3(BJ)": -1.1, "rev-vdW-DF2": -1.1, "RPBE": -1.32, "ωB97M-V": -1.09}, "agreement": "The slab's 4 methods with dispersion agree on the sign, and span 0.10 eV, or 8% of r²SCAN+rVV10's value. RPBE, without dispersion, has the same sign as r²SCAN+rVV10."}, {"quantity": "reaction energy before anything leaves", "definition": "The energy of the path's end less that of the reactants apart.", "eV": {"r²SCAN+rVV10": -0.9, "CCSD(T) on a cluster": -0.8, "HSE06-D3(BJ)": -0.87, "rev-vdW-DF2": -0.83, "RPBE": -0.83, "ωB97M-V": -0.77}, "agreement": "The slab's 4 methods with dispersion agree on the sign, and span 0.13 eV, or 14% of r²SCAN+rVV10's value. RPBE, without dispersion, has the same sign as r²SCAN+rVV10.", "zero_point_term_to_add_eV": {"r²SCAN+rVV10": 0.08}}, {"quantity": "desorption energy of what leaves", "definition": "The energy of the products apart less that of the path's end. It includes the surface's relaxation afterwards, and no barrier to it was searched for.", "eV": {"r²SCAN+rVV10": 0.21, "CCSD(T) on a cluster": 0.19, "HSE06-D3(BJ)": 0.2, "rev-vdW-DF2": 0.16, "RPBE": -0.02, "ωB97M-V": 0.2}, "agreement": "The slab's 4 methods with dispersion agree on the sign, and span 0.05 eV, or 24% of r²SCAN+rVV10's value.", "zero_point_term_to_add_eV": {"r²SCAN+rVV10": -0.04}}], "rate_constants": {"about": "log₁₀ of rates in s⁻¹ over one saddle at one site, by harmonic transition-state theory. Each takes its method's energies, and r²SCAN+rVV10's quantum vibrations of the atoms that the zero-point terms cover, with those under 50 cm⁻¹ raised to that. The spread is that of the methods with dispersion. It isn't the whole error, since tunnelling, other paths, anharmonic motion and the other atoms' entropy are left out. None is given where a barrier is too low for the theory, or from a molecule that the method binds by under 3kT. They haven't been checked against measurements, and aren't rates of growth or etching.", "tables": [{"of": "From the gas over the saddle. It's for a free site and an ideal gas at 1 Torr, and holds while adsorbed molecules mostly desorb again. None is given where they would mostly fill the site.", "rates": [{"celsius": 100, "log10_per_second": {"r²SCAN+rVV10": null, "CCSD(T) on a cluster": null, "HSE06-D3(BJ)": null, "rev-vdW-DF2": -1.9, "RPBE": -6.3, "ωB97M-V": -5.3}}, {"celsius": 200, "log10_per_second": {"r²SCAN+rVV10": -0.3, "CCSD(T) on a cluster": -3.9, "HSE06-D3(BJ)": -1.6, "rev-vdW-DF2": -1.3, "RPBE": -4.7, "ωB97M-V": -3.9}, "spread_in_decades": 3.6}, {"celsius": 300, "log10_per_second": {"r²SCAN+rVV10": 0.0, "CCSD(T) on a cluster": -3.0, "HSE06-D3(BJ)": -1.1, "rev-vdW-DF2": -0.8, "RPBE": -3.7, "ωB97M-V": -3.0}, "spread_in_decades": 3.0}, {"celsius": 400, "log10_per_second": {"r²SCAN+rVV10": 0.2, "CCSD(T) on a cluster": -2.3, "HSE06-D3(BJ)": -0.7, "rev-vdW-DF2": -0.5, "RPBE": -2.9, "ωB97M-V": -2.3}, "spread_in_decades": 2.5}]}, {"of": "From the adsorbed complex over the saddle. The molecule can desorb instead, so this doesn't rank gases by how readily they react.", "rates": [{"celsius": 100, "log10_per_second": {"r²SCAN+rVV10": -1.6, "CCSD(T) on a cluster": -5.3, "HSE06-D3(BJ)": -3.0, "rev-vdW-DF2": -1.2, "RPBE": -2.7, "ωB97M-V": -5.1}, "spread_in_decades": 4.1}, {"celsius": 200, "log10_per_second": {"r²SCAN+rVV10": 1.2, "CCSD(T) on a cluster": -1.7, "HSE06-D3(BJ)": 0.1, "rev-vdW-DF2": 1.6, "RPBE": 0.4, "ωB97M-V": -1.6}, "spread_in_decades": 3.3}, {"celsius": 300, "log10_per_second": {"r²SCAN+rVV10": 3.0, "CCSD(T) on a cluster": 0.6, "HSE06-D3(BJ)": 2.1, "rev-vdW-DF2": 3.3, "RPBE": 2.4, "ωB97M-V": 0.8}, "spread_in_decades": 2.7}, {"celsius": 400, "log10_per_second": {"r²SCAN+rVV10": 4.3, "CCSD(T) on a cluster": 2.3, "HSE06-D3(BJ)": 3.5, "rev-vdW-DF2": 4.6, "RPBE": 3.7, "ωB97M-V": 2.4}, "spread_in_decades": 2.3}]}, {"of": "Backwards from the path's end over the saddle. The molecule can desorb instead, so this doesn't rank gases by how readily they react.", "rates": [{"celsius": 100, "log10_per_second": {"r²SCAN+rVV10": -2.7, "CCSD(T) on a cluster": -5.8, "HSE06-D3(BJ)": -4.0, "rev-vdW-DF2": -2.8, "RPBE": null, "ωB97M-V": -5.4}, "spread_in_decades": 3.1}, {"celsius": 200, "log10_per_second": {"r²SCAN+rVV10": 0.1, "CCSD(T) on a cluster": -2.3, "HSE06-D3(BJ)": -0.9, "rev-vdW-DF2": 0.0, "RPBE": null, "ωB97M-V": -2.0}, "spread_in_decades": 2.4}, {"celsius": 300, "log10_per_second": {"r²SCAN+rVV10": 2.0, "CCSD(T) on a cluster": -0.1, "HSE06-D3(BJ)": 1.2, "rev-vdW-DF2": null, "RPBE": null, "ωB97M-V": 0.2}}, {"celsius": 400, "log10_per_second": {"r²SCAN+rVV10": 3.3, "CCSD(T) on a cluster": null, "HSE06-D3(BJ)": null, "rev-vdW-DF2": null, "RPBE": null, "ωB97M-V": null}}]}]}, "states": {"about": "All of these are r²SCAN+rVV10's, unless a key names another method. An atom's number is its place in the cell, and a bonded neighbour is any atom within about 1.3 times the sum of the covalent radii, which at a saddle can be a mere contact. Energies count from the surface before the step, with any arriving gas far away. An imaginary wavenumber is from DFT's curvature along a direction that the optimiser's model gave, so its size is a lower limit. Stiff vibrations are the harmonic ones above 1300 cm⁻¹, of the atoms around the reacting bonds alone. A slab's gap and edges are those of the whole thin slab at its k-points, surface states and underside included, so they aren't the material's own. Where a molecule has no bound empty level, its LUMO is a state of its box. The dipole is the whole cell's, and is positive where its positive end is on top.", "in_order": [{"state": "the surface before the step", "is": "a minimum", "lengths_Å": {"H108–C121": 3.9, "O104–H108": 0.97, "Ga112–C121": 1.96}, "bonded_neighbours_Å": {"O104": "H108 0.97, Si81 1.66, Ga112 2.25", "H108": "O104 0.97", "Ga112": "O98 1.89, O104 2.25, C114 1.96, C121 1.96", "C121": "H125 1.09, H126 1.09, C120 1.53, Ga112 1.96"}, "bader_charges_e": {"O104": -1.45, "H108": 0.64, "Ga112": 1.49, "C121": -0.36}, "gap_eV": {"r²SCAN+rVV10": 4.68, "HSE06-D3(BJ)": 5.46}, "band_edges_from_the_vacuum_eV": {"r²SCAN+rVV10": {"highest_filled": -6.14, "lowest_empty": -1.46}, "HSE06-D3(BJ)": {"highest_filled": -6.71, "lowest_empty": -1.25}}, "dipole_e_Å": 0.04}, {"state": "the arriving gas", "is": "a molecule of H₂O", "lengths_Å": {"O127–H128": 0.96}, "stiff_vibrations_per_cm": [1642, 3811, 3913], "bonded_neighbours_Å": {"O127": "H128 0.96, H129 0.96", "H128": "O127 0.96"}, "bader_charges_e": {"O127": -1.13, "H128": 0.57}, "homo_lumo_gap_eV": {"r²SCAN+rVV10": 7.22, "HSE06-D3(BJ)": 7.97}}, {"state": "the adsorbed complex", "is": "a minimum off the path, the lowest that was found with the gas whole, which may lie at another site", "energy_eV": -0.91, "lengths_Å": {"O127–H128": 0.98, "O127–Ga112": 2.06, "H128–O104": 1.67}, "bonded_neighbours_Å": {"O104": "H108 0.96, Si81 1.64", "Ga112": "O98 1.90, O127 2.06, C121 1.96, C114 1.97", "O127": "H129 0.97, H128 0.98, Ga112 2.06", "H128": "O127 0.98"}, "bader_charges_e": {"O104": -1.43, "Ga112": 1.53, "O127": -1.25, "H128": 0.65, "sum over the atoms from the gas": 0.03}, "gap_eV": {"r²SCAN+rVV10": 4.48, "HSE06-D3(BJ)": 5.23}, "dipole_e_Å": 0.08, "other_bonds_since_the_reactants": "O104–Ga112 parted"}, {"state": "the path's start", "is": "a minimum", "energy_eV": -0.8, "lengths_Å": {"Ga112–O127": 2.07, "H128–O104": 1.71, "H108–C121": 3.73, "O127–H128": 0.99, "O104–H108": 0.96, "Ga112–C121": 1.97}, "other_bonds_since_the_reactants": "O104–Ga112 parted"}, {"state": "the saddle", "is": "a saddle", "energy_eV": 0.22, "lengths_Å": {"Ga112–O127": 1.95, "H128–O104": 1.42, "H108–C121": 1.38, "O127–H128": 1.05, "O104–H108": 1.29, "Ga112–C121": 2.15}, "angles_deg": {"H128–O127–Ga112": 100, "C121–Ga112–O127": 100, "O127–H128–O104": 155, "H108–O104–H128": 84, "O104–H108–C121": 165, "Ga112–C121–H108": 70}, "imaginary_wavenumber_per_cm": 1145, "bonded_neighbours_Å": {"O104": "Si81 1.60", "H108": "C121 1.38", "Ga112": "O98 1.84, O127 1.95, C114 1.95, C121 2.15", "C121": "H126 1.09, H125 1.10, H108 1.38, C120 1.55, Ga112 2.15", "O127": "H129 0.97, H128 1.05, Ga112 1.95", "H128": "O127 1.05"}, "bader_charges_e": {"O104": -1.5, "H108": 0.44, "Ga112": 1.65, "C121": -0.45, "O127": -1.28, "H128": 0.66}, "gap_eV": {"r²SCAN+rVV10": 5.42, "HSE06-D3(BJ)": 6.21}, "dipole_e_Å": 0.32, "other_bonds_since_the_reactants": "O104–Ga112 parted"}, {"state": "the path's end", "is": "a minimum", "energy_eV": -0.9, "lengths_Å": {"Ga112–O127": 1.79, "H128–O104": 0.99, "H108–C121": 1.1, "O127–H128": 1.63, "O104–H108": 2.74, "Ga112–C121": 2.92}, "bonded_neighbours_Å": {"O104": "H128 0.99, Si81 1.59", "H108": "C121 1.10", "Ga112": "O127 1.79, O98 1.82, C114 1.94", "C121": "H125 1.09, H126 1.10, H108 1.10, C120 1.53", "O127": "H129 0.97, Ga112 1.79", "H128": "O104 0.99"}, "bader_charges_e": {"O104": -1.51, "H108": -0.02, "Ga112": 1.65, "C121": 0.01, "O127": -1.27, "H128": 0.66}, "gap_eV": {"r²SCAN+rVV10": 5.72, "HSE06-D3(BJ)": 6.63}, "dipole_e_Å": 0.29, "other_bonds_since_the_reactants": "O104–Ga112 parted"}, {"state": "the surface after the step", "is": "a minimum", "lengths_Å": {"Ga112–O127": 1.79, "H128–O104": 0.99, "O127–H128": 1.61}, "stiff_vibrations_per_cm": [1441, 3031, 3075, 3143, 3628], "bonded_neighbours_Å": {"O104": "H128 0.99, Si81 1.59", "Ga112": "O127 1.79, O98 1.84, C114 1.94", "O127": "H129 0.97, Ga112 1.79", "H128": "O104 0.99"}, "bader_charges_e": {"O104": -1.52, "Ga112": 1.64, "O127": -1.27, "H128": 0.67}, "gap_eV": {"r²SCAN+rVV10": 5.72, "HSE06-D3(BJ)": 6.59}, "band_edges_from_the_vacuum_eV": {"r²SCAN+rVV10": {"highest_filled": -7.24, "lowest_empty": -1.53}, "HSE06-D3(BJ)": {"highest_filled": -7.92, "lowest_empty": -1.33}}, "dipole_e_Å": 0.05, "other_bonds_since_the_reactants": "O104–Ga112 parted"}, {"state": "the leaving gas", "is": "a molecule of C₂H₆", "lengths_Å": {"H108–C121": 1.09}, "bonded_neighbours_Å": {"H108": "C121 1.09", "C121": "H108 1.09, H126 1.09, H125 1.09, C120 1.52"}, "bader_charges_e": {"H108": -0.02, "C121": 0.06}, "homo_lumo_gap_eV": {"r²SCAN+rVV10": 8.37, "HSE06-D3(BJ)": 8.77}}]}, "structures": {"about": "Positions in Å of the reacting groups and the atoms that hold them, with the vacuum along +z. The slab is periodic in its plane, so two bonded atoms may be printed a cell apart. The minima and saddles are r²SCAN+rVV10's.", "the path's start": "Si81 5.10 12.30 12.76; O98 1.29 11.43 13.81; O104 5.00 11.61 14.24; H108 5.20 12.20 14.98; Ga112 1.42 10.96 15.63; C114 0.09 9.65 16.23; C120 3.27 13.21 16.46; C121 1.90 12.55 16.68; H122 3.40 14.09 17.09; H123 4.08 12.51 16.72; H124 3.40 13.53 15.43; H125 1.12 13.29 16.51; H126 1.80 12.26 17.73; O127 3.22 9.96 15.42; H128 3.87 10.52 14.93; H129 3.27 9.10 14.97", "the saddle": "Si81 5.05 12.34 12.85; O98 1.45 11.43 13.79; O104 4.80 11.77 14.32; H108 3.87 12.21 15.09; Ga112 2.15 11.01 15.44; C114 0.88 10.26 16.70; C120 3.93 14.11 15.78; C121 3.14 12.81 16.09; H122 3.68 14.88 16.51; H123 5.00 13.92 15.82; H124 3.68 14.49 14.79; H125 2.09 13.13 16.17; H126 3.43 12.45 17.08; O127 3.70 9.84 15.25; H128 4.36 10.50 14.77; H129 3.78 8.99 14.79", "the path's end": "Si81 5.10 12.31 12.86; O98 1.27 11.23 13.83; O104 5.06 11.75 14.35; H108 2.68 12.49 15.50; Ga112 1.72 10.23 15.29; C114 0.29 9.64 16.44; C120 3.39 13.90 16.94; C121 2.46 12.77 16.53; H122 3.21 14.20 17.98; H123 4.43 13.60 16.84; H124 3.22 14.78 16.31; H125 1.40 13.06 16.60; H126 2.61 11.89 17.17; O127 3.48 9.88 15.30; H128 4.44 11.04 14.67; H129 3.80 9.09 14.85"}, "run_times": ["search for the lowest product with the learned potential PET-MAD and D3(BJ), 2 runs (129 to 134 atoms): 714 to 776 s each on 16 vCPUs (AMD EPYC).", "first guesses at the step's saddles with the learned potential PET-MAD and D3(BJ), 2 runs (129 to 134 atoms): 371 to 675 s each on 16 vCPUs (AMD EPYC, Intel Xeon).", "relaxations with a learned potential, and not DFT, 3 runs (121 to 129 atoms): 32 to 46 s each on one shared H100.", "checks of the proposed structures with the learned potential PET-MAD and D3(BJ), 3 runs (129 to 134 atoms): 34 to 383 s each on 8 vCPUs (Intel Xeon).", "r²SCAN+rVV10 relaxation in our DFT code, with the learned potential PET-MAD choosing the steps, 16 runs (112 to 129 atoms): 32 to 131 s each on 16 vCPUs (AMD EPYC, Intel Xeon).", "r²SCAN+rVV10 single point in our DFT code, with a search for lower electronic states, 19 runs (112 to 129 atoms): 43 to 91 s each on 16 vCPUs (AMD EPYC, Intel Xeon).", "r²SCAN+rVV10 relaxation of a molecule in our DFT code, with the learned potential PET-MAD choosing the steps, 4 runs (3 to 22 atoms): 12 to 37 s each on 8 vCPUs (AMD EPYC).", "r²SCAN+rVV10 single point of a molecule in our DFT code, with a search for lower electronic states, 4 runs (3 to 22 atoms): 15 to 35 s each on 8 vCPUs (AMD EPYC).", "search for the step's paths with the learned potential PET-MAD and D3(BJ) (129 atoms): 3,326 s on 16 vCPUs (Intel Xeon).", "searches for saddles and their ends with a learned potential, and not DFT, 3 runs (129 atoms): 26 to 312 s each on one shared H100.", "turning groups about their bonds, with no energies: 2 s on 4 vCPUs (AMD EPYC).", "r²SCAN+rVV10 search for saddles and their ends in our DFT code, with the learned potential PET-MAD choosing the steps (129 atoms): 2,064 s on 16 vCPUs (Intel Xeon).", "rev-vdW-DF2 single point in our DFT code, with a search for lower electronic states, 2 runs (121 to 126 atoms): 56 to 67 s each on 16 vCPUs (AMD EPYC).", "RPBE single point in our DFT code, with a search for lower electronic states, 2 runs (121 to 126 atoms): 42 to 56 s each on 16 vCPUs (AMD EPYC, Intel Xeon).", "HSE06-D3(BJ) single point in our DFT code, with a search for lower electronic states, 2 runs (121 to 126 atoms): 14 to 19 s each on one H200.", "ωB97M-V single point in our DFT code, with a search for lower electronic states, 2 runs (121 to 126 atoms): 28 to 29 s each on one H200.", "rev-vdW-DF2 single point of a molecule in our DFT code, with a search for lower electronic states, 2 runs (3 to 8 atoms): 11 to 12 s each on 8 vCPUs (AMD EPYC).", "RPBE single point of a molecule in our DFT code, with a search for lower electronic states, 2 runs (3 to 8 atoms): 6 to 7 s each on 8 vCPUs (AMD EPYC).", "HSE06-D3(BJ) single point of a molecule in our DFT code, with a search for lower electronic states, 2 runs (3 to 8 atoms): 12 to 16 s each on 8 vCPUs (AMD EPYC).", "ωB97M-V single point of a molecule in our DFT code, with a search for lower electronic states, 2 runs (3 to 8 atoms): 34 to 36 s each on 8 vCPUs (AMD EPYC).", "rev-vdW-DF2 single points on 4 structures in our DFT code, with a search for lower electronic states (129 atoms): 248 s on 16 vCPUs (AMD EPYC).", "RPBE single points on 4 structures in our DFT code, with a search for lower electronic states (129 atoms): 144 s on 16 vCPUs (AMD EPYC).", "HSE06-D3(BJ) single points on 4 structures in our DFT code, with a search for lower electronic states (129 atoms): 73 s on one H200.", "ωB97M-V single points on 4 structures in our DFT code, with a search for lower electronic states (129 atoms): 100 s on one H200.", "r²SCAN+rVV10 force constants by finite differences in our DFT code, 5 runs (121 to 129 atoms): 765 to 1,276 s each on 16 vCPUs (AMD EPYC).", "r²SCAN+rVV10 force constants by finite differences in our DFT code, 2 runs (3 to 8 atoms): 35 to 102 s each on 8 vCPUs (AMD EPYC).", "single points of a molecule or a capped cluster in HSE06-D3(BJ), ωB97M-V, r²SCAN+rVV10, in a triple-zeta basis, in our DFT code, 7 runs (3 to 23 atoms): 4 to 24 s each on 8 vCPUs (AMD EPYC, Intel Xeon).", "CCSD(T) of a molecule or a capped cluster in a triple-zeta basis, with MP2 in a quadruple-zeta one, in our DFT code, 5 runs (15 to 23 atoms): 34 to 160 s each on 16 vCPUs (AMD EPYC, Intel Xeon).", "CCSD(T) of a molecule or a capped cluster in a triple-zeta basis, with MP2 in a quadruple-zeta one, in our DFT code, 2 runs (3 to 8 atoms): 4 to 7 s each on 8 vCPUs (AMD EPYC)."]}